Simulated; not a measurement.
{"material": "Cr(110) on MoSi-ended Mo₃Si(001) (A15 structure)", "family": "metal films on silicides and a germanide", "design": {"metal": "Cr(110)", "substrate": "Mo3Si(001):MoSi"}, "interface": "Cr(110) on MoSi-ended Mo₃Si(001) (A15 structure)", "metal_structure": "bcc", "model": "A clean film on a clean face, at 0 K. It is strained to a common cell with at least six of its atoms to a layer, and never to a smaller one or a multiple of that, even where the two lattices match, so it usually meets the face at many different sites. The work of adhesion is the work to part them, or twice the metal's surface energy if that is less. The contact angle follows from it by the Young–Dupré equation.", "method": "r²SCAN+rVV10 with PAW at 450 eV, in our DFT code. The learned potential PET-MAD searched for the face's reconstruction and the film's placing, and DFT relaxed the lowest that it found, with the ceramic's lower half held and the film's outer layers rigid. There is no dipole correction. Each material's crystal and surface energy, and an insulator's band edges, were calculated once beforehand, and aren't among this design's timed runs.", "check_against_measurements": {"summary": "No measurement of wetting was found for these crystals, so the values are unchecked. On insulating oxides and halides, the same method's changes were 0.73 J/m² off, against 0.84 for predicting none.", "properties": {}}, "warnings": ["This face's ending names its highest atoms, or an ionic crystal's highest cation, which needn't make up its whole outer plane.", "This method makes chromium far too magnetic, with 2.4 to 2.8 μB inside test films and a lattice constant of 2.945 Å in our DFT code, and 2.7 μB and 2.950 Å for the crystal in VASP, against a measured 0.62 μB and 2.884 Å (as quoted by Harris-Lee et al. 2021, arXiv:2103.02532). Held nonmagnetic, in cells of other strains, its surface energy was a quarter higher, and its work to part about 0.1 J/m² higher on three oxides and 1.0 higher on one nitride. So its values needn't be real chromium's.", "The pair was screened for reactions by a potential with no spin, which can miss this metal's."], "work_of_adhesion_J_per_m2": 4.45, "work_to_part_J_per_m2": 4.45, "work_to_part_before_sides_relax_J_per_m2": 4.56, "work_to_part_by_PET_MAD_J_per_m2": 5.04, "given_back_as_sides_relax_J_per_m2": {"film": 0.04, "ceramic": 0.08}, "contact_angle_degrees": 65, "metal_surface_energy_J_per_m2": 3.13, "ceramic_surface_energy_mean_of_both_faces_J_per_m2": 3.13, "first_layer_above_highest_ceramic_atom_angstrom": 2.06, "first_layer_to_nearest_ceramic_atom": {"Cr–Mo": {"least_angstrom": 2.6, "mean_angstrom": 2.65, "film_atoms": 12, "film_atoms_near_the_least": 12, "near_means_within_angstrom": 0.35}, "Cr–Si": {"least_angstrom": 2.5, "mean_angstrom": 2.76, "film_atoms": 12, "film_atoms_near_the_least": 8, "near_means_within_angstrom": 0.35}}, "in_the_top_angstrom_of_a_cell_of_the_bare_face": "1 Si and 2 Mo", "area_angstrom2": 71.3, "film_principal_strains": [0.0135, -0.0445], "angle_as_laid_between_film_shortest_in_plane_bond_and_face_shortest_repeat_degrees": 0.0, "k_mesh": [5, 2, 1], "crystals": ["Mo₃Si is indexed in Pm-3n, with a = 4.874 Å, as DFT relaxed it. It started from the Crystallography Open Database's entry 1539541, which PET-MAD relaxed first."], "structure_relaxed_by_PET_MAD": {"cell_angstrom": [[4.874, 0.0, 0.0], [0.0, 14.622, 0.0], [0.0, 0.0, 27.376]], "elements": ["Mo", "Mo", "Mo", "Mo", "Mo", "Mo", "Si", "Si", "Si", "Mo", "Mo", "Mo", "Mo", "Mo", "Mo", "Mo", "Mo", "Mo", "Si", "Si", "Si", "Mo", "Mo", "Mo", "Mo", "Mo", "Mo", "Mo", "Mo", "Mo", "Si", "Si", "Si", "Mo", "Mo", "Mo", "Mo", "Mo", "Mo", "Mo", "Mo", "Mo", "Si", "Si", "Si", "Mo", "Mo", "Mo", "Cr", "Cr", "Cr", "Cr", "Cr", "Cr", "Cr", "Cr", "Cr", "Cr", "Cr", "Cr", "Cr", "Cr", "Cr", "Cr", "Cr", "Cr", "Cr", "Cr", "Cr", "Cr", "Cr", "Cr", "Cr", "Cr", "Cr", "Cr", "Cr", "Cr", "Cr", "Cr", "Cr", "Cr", "Cr", "Cr", "Cr", "Cr", "Cr", "Cr", "Cr", "Cr", "Cr", "Cr", "Cr", "Cr", "Cr", "Cr"], "positions_angstrom": [[1.224, 0.043, 13.731], [1.395, 4.835, 13.752], [1.055, 9.754, 13.762], [3.642, 14.579, 13.731], [3.82, 4.865, 13.762], [3.48, 9.785, 13.753], [2.23, 12.186, 13.88], [2.643, 2.438, 13.878], [2.44, 7.311, 13.869], [4.753, 12.19, 12.87], [4.994, 2.433, 12.865], [4.876, 7.312, 12.927], [2.371, 10.966, 11.434], [2.466, 1.216, 11.421], [2.482, 6.09, 11.439], [2.405, 13.401, 11.42], [2.502, 3.653, 11.431], [2.392, 8.529, 11.437], [4.874, -0.0, 11.396], [4.94, 4.876, 11.413], [4.809, 9.747, 11.413], [-0.03, 12.184, 10.334], [0.03, 2.436, 10.333], [0.001, 7.311, 10.356], [1.218, 0.0, 9.016], [1.218, 4.874, 9.016], [1.218, 9.748, 9.016], [3.656, 0.0, 9.016], [3.656, 4.874, 9.016], [3.656, 9.748, 9.016], [2.437, 12.185, 9.016], [2.437, 2.437, 9.016], [2.437, 7.311, 9.016], [4.874, 12.185, 7.788], [4.874, 2.437, 7.788], [4.874, 7.311, 7.788], [2.437, 10.961, 6.641], [2.437, 1.213, 6.641], [2.437, 6.087, 6.641], [2.437, 13.409, 6.641], [2.437, 3.661, 6.641], [2.437, 8.535, 6.641], [4.874, 14.622, 6.46], [4.874, 4.874, 6.46], [4.874, 9.748, 6.46], [0.002, 12.185, 5.5], [0.002, 2.436, 5.5], [0.002, 7.31, 5.5], [4.91, 11.008, 15.832], [6.525, 8.516, 15.864], [8.092, 13.338, 15.864], [4.848, 18.228, 15.829], [6.544, 15.895, 15.865], [8.104, 20.719, 15.864], [7.348, 10.928, 15.939], [4.111, 8.472, 15.809], [5.613, 13.313, 15.815], [7.285, 18.307, 15.939], [4.147, 15.923, 15.811], [5.645, 20.764, 15.81], [6.494, 12.175, 17.844], [8.149, 9.74, 17.823], [4.878, 14.617, 17.783], [6.476, 19.496, 17.823], [8.136, 17.06, 17.842], [4.876, 21.929, 17.81], [5.678, 9.736, 17.823], [7.313, 21.93, 17.824], [4.068, 12.176, 17.839], [5.686, 17.058, 17.838], [7.316, 14.617, 17.784], [4.075, 19.499, 17.823], [4.876, 10.96, 19.794], [6.501, 8.523, 19.794], [8.125, 13.397, 19.794], [4.876, 18.271, 19.794], [6.501, 15.834, 19.794], [8.125, 20.708, 19.794], [7.313, 10.96, 19.794], [4.064, 8.523, 19.794], [5.688, 13.397, 19.794], [7.313, 18.271, 19.794], [4.064, 15.834, 19.794], [5.688, 20.708, 19.794], [6.501, 12.178, 21.876], [8.125, 9.741, 21.876], [4.876, 14.615, 21.876], [6.501, 19.489, 21.876], [8.125, 17.052, 21.876], [4.876, 21.926, 21.876], [5.688, 9.741, 21.876], [7.313, 21.926, 21.876], [4.064, 12.178, 21.876], [5.688, 17.052, 21.876], [7.313, 14.615, 21.876], [4.064, 19.489, 21.876]]}, "structure_relaxed_by_DFT": {"cell_angstrom": [[4.874, 0.0, 0.0], [0.0, 14.622, 0.0], [0.0, 0.0, 27.376]], "elements": ["Mo", "Mo", "Mo", "Mo", "Mo", "Mo", "Si", "Si", "Si", "Mo", "Mo", "Mo", "Mo", "Mo", "Mo", "Mo", "Mo", "Mo", "Si", "Si", "Si", "Mo", "Mo", "Mo", "Mo", "Mo", "Mo", "Mo", "Mo", "Mo", "Si", "Si", "Si", "Mo", "Mo", "Mo", "Mo", "Mo", "Mo", "Mo", "Mo", "Mo", "Si", "Si", "Si", "Mo", "Mo", "Mo", "Cr", "Cr", "Cr", "Cr", "Cr", "Cr", "Cr", "Cr", "Cr", "Cr", "Cr", "Cr", "Cr", "Cr", "Cr", "Cr", "Cr", "Cr", "Cr", "Cr", "Cr", "Cr", "Cr", "Cr", "Cr", "Cr", "Cr", "Cr", "Cr", "Cr", "Cr", "Cr", "Cr", "Cr", "Cr", "Cr", "Cr", "Cr", "Cr", "Cr", "Cr", "Cr", "Cr", "Cr", "Cr", "Cr", "Cr", "Cr"], "positions_angstrom": [[1.216, 0.052, 13.687], [1.397, 4.825, 13.729], [1.054, 9.75, 13.742], [3.659, 14.571, 13.687], [3.822, 4.871, 13.742], [3.479, 9.796, 13.729], [2.277, 12.204, 13.85], [2.597, 2.417, 13.849], [2.438, 7.31, 13.879], [4.758, 12.183, 12.848], [4.991, 2.438, 12.847], [4.875, 7.311, 12.894], [2.387, 10.967, 11.419], [2.456, 1.222, 11.407], [2.472, 6.097, 11.437], [2.418, 13.398, 11.407], [2.488, 3.656, 11.419], [2.403, 8.525, 11.437], [4.874, -0.001, 11.375], [4.923, 4.877, 11.398], [4.826, 9.745, 11.398], [-0.025, 12.18, 10.333], [0.025, 2.442, 10.333], [0.0, 7.311, 10.36], [1.218, 0.0, 9.016], [1.218, 4.874, 9.016], [1.218, 9.748, 9.016], [3.656, 0.0, 9.016], [3.656, 4.874, 9.016], [3.656, 9.748, 9.016], [2.437, 12.185, 9.016], [2.437, 2.437, 9.016], [2.437, 7.311, 9.016], [4.874, 12.185, 7.788], [4.874, 2.437, 7.788], [4.874, 7.311, 7.788], [2.437, 10.961, 6.641], [2.437, 1.213, 6.641], [2.437, 6.087, 6.641], [2.437, 13.409, 6.641], [2.437, 3.661, 6.641], [2.437, 8.535, 6.641], [4.874, 14.622, 6.46], [4.874, 4.874, 6.46], [4.874, 9.748, 6.46], [0.002, 12.185, 5.5], [0.002, 2.436, 5.5], [0.002, 7.31, 5.5], [4.881, 10.98, 15.926], [6.522, 8.52, 15.951], [8.047, 13.353, 15.955], [4.871, 18.262, 15.926], [6.58, 15.888, 15.955], [8.104, 20.722, 15.951], [7.319, 10.936, 16.003], [4.091, 8.487, 15.906], [5.604, 13.353, 15.89], [7.307, 18.306, 16.003], [4.148, 15.889, 15.89], [5.66, 20.756, 15.906], [6.482, 12.18, 18.049], [8.132, 9.736, 18.03], [4.876, 14.621, 18.004], [6.495, 19.506, 18.03], [8.145, 17.062, 18.049], [4.876, 21.932, 18.026], [5.685, 9.739, 18.03], [7.313, 21.932, 18.034], [4.052, 12.181, 18.042], [5.701, 17.06, 18.042], [7.313, 14.621, 18.012], [4.067, 19.503, 18.03], [4.876, 10.965, 20.133], [6.501, 8.528, 20.133], [8.126, 13.402, 20.133], [4.876, 18.276, 20.133], [6.501, 15.839, 20.133], [8.126, 20.713, 20.133], [7.313, 10.965, 20.133], [4.064, 8.528, 20.133], [5.689, 13.402, 20.133], [7.313, 18.276, 20.133], [4.064, 15.839, 20.133], [5.689, 20.713, 20.133], [6.501, 12.184, 22.216], [8.126, 9.746, 22.216], [4.876, 14.62, 22.216], [6.501, 19.495, 22.216], [8.126, 17.058, 22.216], [4.876, 21.932, 22.216], [5.689, 9.746, 22.216], [7.313, 21.932, 22.216], [4.064, 12.183, 22.216], [5.689, 17.058, 22.216], [7.313, 14.62, 22.216], [4.064, 19.495, 22.216]]}, "run_times": ["search of a film's placings with PET-MAD (96 atoms): 66 s on 16 vCPUs (AMD EPYC).", "r²SCAN+rVV10 relaxation of a slab in our DFT code, 7 runs (48 to 96 atoms): 40 to 729 s each on 16 vCPUs (AMD EPYC, Intel Xeon)."]}